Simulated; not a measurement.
{"formula": "ScZrCoGe2", "space_group": "C2/m", "property": "orbital make-up of the electronic states", "method": {"name": "r²SCAN, with Löwdin's projections of the states", "program": "our DFT code", "known_error": "In our tests on 61 crystals, our DFT code and VASP agreed within 0.05 eV on a centre and 1 point on a share nine times in ten, but another choice of orbitals often changes a share by 10 to 60% of itself, and typically moves a centre by 0.1 eV, or by 0.3 for an early metal's d and 0.7 for a metal's p."}, "notes": ["Our DFT code projects the states on free atoms' orbitals, made orthogonal by Löwdin's method, and our own script averages over energy, so counts and shares are approximate.", "A shell's centre is the mean energy of the middle 80% of its filled states, over all its element's atoms, and its marks are the means around their 10% and 90% points. Its count includes its share of the bonds, so a formally empty shell has one too.", "Energies are from the Fermi level, and states are counted down to −12 eV, or −17 for Sc 3d, Zr 4d, Ge 4s and Ge 4p. A shell may have gaps between its marks, so its centre is a mean and needn't be a level. Weight in a distant band can pull a mark far out, and the centre too.", "Densities of states are of both spins, and are converged to about 5%, except beside narrow peaks and in dips. Those at the Fermi level are averaged over about 0.1 eV, so beside a steep edge they take in its tail.", "The rest of the states lies in shells that aren't named, such as most elements' outer s, or in no orbital, as between the atoms. Most metals' empty p shells aren't projected on, so their neighbours' counts and shares take in part of that weight.", "The d shell of Sc is wide enough to take in part of the neighbours' states, so its weight in the filled states and at the Fermi level can be too high.", "The remaining notes are on the crystal's structure and ground state.", "r²SCAN puts the magnetic metals Cr, Fe and Co too low in energy beside many of their compounds, so one that has been made can seem unstable, most of all where that element is among its competing phases.", "r²SCAN can give a metal moments that are too large, or that the real one lacks, and can choose the wrong order."], "caution": "The crystal's structure or ground state is in some doubt; see the notes after the results.", "values": {"filled_shells": {"Sc 3d": {"electrons_per_atom": 1.9, "centre_eV": -2.12, "lower_mark_eV": -6.6, "upper_mark_eV": -0.4}, "Zr 4d": {"electrons_per_atom": 3.1, "centre_eV": -1.78, "lower_mark_eV": -5.7, "upper_mark_eV": -0.3}, "Co 3d": {"electrons_per_atom": 7.9, "centre_eV": -1.98, "lower_mark_eV": -3.6, "upper_mark_eV": -0.7}, "Ge 4s": {"electrons_per_atom": 1.4, "centre_eV": -9.19, "lower_mark_eV": -10.8, "upper_mark_eV": -5.6}, "Ge 4p": {"electrons_per_atom": 3.1, "centre_eV": -3.25, "lower_mark_eV": -5.9, "upper_mark_eV": -1.2}}, "states_at_the_fermi_level_per_eV_per_atom": 0.4, "mean_states_per_eV_per_atom_in_ranges_from_the_fermi_level": {"−1.5 to 0 eV": 0.86, "−0.3 to 0 eV": 0.55, "0 to 0.3 eV": 0.37, "0 to 1.5 eV": 0.51}, "shares_at_the_fermi_level_percent": {"Co 3d": 32, "Zr 4d": 31, "Sc 3d": 18, "Ge 4p": 13, "Ge 4s": 1, "the rest": 5}, "states_at_the_fermi_level_per_eV_per_atom_of_its_element": {"Sc 3d": 0.35, "Zr 4d": 0.62, "Co 3d": 0.64, "Ge 4s": 0.009, "Ge 4p": 0.13}}, "structure": {"cell": {"a": 9.99, "b": 3.993, "c": 9.597, "beta": 118.36}, "sites": [["Sc", "4i", 0.0031, 0, 0.3299], ["Zr", "4i", 0.1834, 0, 0.0978], ["Co", "4i", 0.2771, 0, 0.6281], ["Ge", "4i", 0.3521, 0, 0.4257], ["Ge", "4i", 0.4832, 0, 0.1278]], "relaxed_in": "r²SCAN", "starting_structure": "a calculated one from the Open Quantum Materials Database"}, "ground_state": {"method": "r²SCAN", "program": "our DFT code", "energy_above_hull_meV_per_atom": 5, "magnetic_order": "antiferromagnetic"}, "notes_on_the_results": {"notes": ["Within 1.5 eV of the Fermi level the density of states, per eV and atom and averaged over about 0.1 eV, is highest (1.35) at −1.45 eV. Within 1.5 eV of the Fermi level it is lowest (0.37) at +0.25 eV.", "The remaining notes are on the crystal's structure and ground state.", "In its magnetic order, a distortion strains the crystal by up to 0.2%, which is averaged out in the structure that is given."]}, "run_times": {"this_property": ["Our DFT code, r²SCAN single point with density of states (20 atoms, 175 k-points, 936-point k-mesh for the density of states, spin-polarised): 4.3 min on 16 vCPUs (AMD EPYC)."]}}